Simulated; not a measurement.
{"formula": "NaZnSiO3(OH)", "space_group": "P2_12_12_1", "property": "spin–orbit splittings at the band edges", "method": {"name": "r²SCAN with spin–orbit coupling", "program": "dft", "known_error": "In our tests on 11 semiconductors with no atom heavier than tellurium, r²SCAN's split-off energies were typically 5% under the measured ones (in Carrier and Wei, arXiv:cond-mat/0403409), while its gaps are usually too narrow, and its spin splittings have had only one test against measurement (Sakano et al., arXiv:1205.3005)."}, "notes": ["The bands, and so the gap, were made self-consistent with spin–orbit coupling, with no atom moved.", "The remaining notes are on the crystal's structure and ground state.", "The gap in r²SCAN is typically 20 to 30% too narrow, by our tests."], "values": {"r²SCAN_gap_without_the_coupling_eV": 4.1, "r²SCAN_gap_with_the_coupling_eV": 4.1, "valence_top_at": "Γ", "conduction_bottom_at": "Γ", "valence_spin_splitting_meV": 0, "valence_spin_splitting_coefficient_α_eV_Å": "under 0.05", "conduction_spin_splitting_meV": 0, "conduction_spin_splitting_coefficient_α_eV_Å": "under 0.05"}, "structure": {"cell": {"a": 5.143, "b": 7.648, "c": 9.359}, "sites": [["Na", "4a", 0.0263, 0.2085, 0.3342], ["Zn", "4a", 0.0224, 0.1102, 0.9897], ["H", "4a", 0.0252, 0.2815, 0.6232], ["Si", "4a", 0.0111, 0.4853, 0.8386], ["O", "4a", 0.0815, 0.9625, 0.8263], ["O", "4a", 0.107, 0.1683, 0.5912], ["O", "4a", 0.1321, 0.832, 0.5691], ["O", "4a", 0.1752, 0.5187, 0.3501]], "relaxed_in": "r²SCAN", "starting_structure": "a calculated one from the Materials Project"}, "ground_state": {"method": "r²SCAN", "program": "dft", "energy_above_hull_meV_per_atom": 0, "magnetic_order": "none"}, "notes_on_the_results": {"notes": ["Without the coupling, neither edge is a threefold level that lies clear of the other bands, so no split-off energy is given.", "Spins at the valence edge: the band's two branches lie within 1 meV of each other. Near Γ they have no splitting that is linear in k, or one with a coefficient under 0.05 eV Å. The fit gives about 0.008, which is too small to be resolved here.", "Spins at the conduction edge: the band's two branches lie within 1 meV of each other. Near Γ they have no splitting that is linear in k, or one with a coefficient under 0.05 eV Å."]}, "run_times": {"this_property": ["r²SCAN+SOC single point with band energies (32 atoms, 45 k-points, with a search for the band edges over many further k-points): 99 s on 16 vCPUs (AMD EPYC)."]}}